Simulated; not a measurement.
{"formula": "KPaCl6", "space_group": "C2/m", "property": "orbital make-up of the electronic states", "method": {"name": "r²SCAN+rVV10, with Löwdin's projections of the states", "program": "our DFT code", "known_error": "In our tests on 61 crystals, our DFT code and VASP agreed within 0.05 eV on a centre and 1 point on a share nine times in ten, but another choice of orbitals often changes a share by 10 to 60% of itself, and typically moves a centre by 0.1 eV, or by 0.3 for an early metal's d and 0.7 for a metal's p."}, "notes": ["Our DFT code projects the states on free atoms' orbitals, made orthogonal by Löwdin's method, and our own script averages over energy, so counts and shares are approximate.", "A shell's centre is the mean energy of the middle 80% of its filled states, over all its element's atoms, and its marks are the means around their 10% and 90% points. Its count includes its share of the bonds, so a formally empty shell has one too.", "Energies are from the valence-band top, and states are counted down to −12 eV, or −17 for K 3p, Pa 6d and Cl 3p. A shell may have gaps between its marks, so its centre is a mean and needn't be a level. Weight in a distant band can pull a mark far out, and the centre too.", "In reality the 5f states of Pa are much changed by spin–orbit coupling and by correlation, which are left out, so their figures are only a rough guide.", "The shares of the highest filled and the lowest empty state are means over any states that are degenerate with them. Those within 0.3 eV can differ, since a flatter band nearby can outweigh that state.", "The rest of the states lies in shells that aren't named, such as most elements' outer s, or in no orbital, as between the atoms. Most metals' empty p shells aren't projected on, so their neighbours' counts and shares take in part of that weight.", "The d shell of Pa is wide enough to take in part of the neighbours' states, so its weight in the filled states can be too high.", "The remaining notes are on the crystal's structure and ground state.", "Few compounds of Pa have been made, so a missing competing phase is likelier than usual.", "Where empty 5f levels set the gap, that in r²SCAN+rVV10 can be far narrower than a hybrid functional's, and we haven't tested it against measurement.", "With spin–orbit coupling a gap in r²SCAN+rVV10 is usually too narrow, so it needn't be nearer the real one than the gap without."], "caution": "The crystal's structure or ground state is in some doubt; see the notes after the results.", "structure": {"cell": {"a": 7.754, "b": 10.278, "c": 6.363, "beta": 102.75}, "sites": [["K", "2a", 0, 0, 0], ["Pa", "2d", 0, 0.5, 0.5], ["Cl", "4i", 0.2171, 0, 0.6402], ["Cl", "8j", 0.1359, 0.3277, 0.7754]], "relaxed_in": "r²SCAN+rVV10", "starting_structure": "a calculated one from the Alexandria database"}, "values": {"filled_shells": {"K 3p": {"electrons_per_atom": 6.0, "centre_eV": -11.59, "lower_mark_eV": -11.6, "upper_mark_eV": -11.5}, "Pa 6d": {"electrons_per_atom": 2.5, "centre_eV": null, "lower_mark_eV": null, "upper_mark_eV": -1.6}, "Pa 5f": {"electrons_per_atom": 1.6, "centre_eV": -1.11, "lower_mark_eV": -1.6, "upper_mark_eV": -0.6}, "Cl 3p": {"electrons_per_atom": 5.3, "centre_eV": -1.33, "lower_mark_eV": -2.6, "upper_mark_eV": -0.4}}, "shares_within_0.3_eV_of_the_valence_band_top_percent": {"Cl 3p": 98, "Pa 5f": 1, "the rest": 1}, "shares_within_0.3_eV_of_the_conduction_band_bottom_percent": {"Pa 5f": 96, "Cl 3p": 3, "the rest": 1}, "shares_of_the_highest_filled_state_percent": {"Cl 3p": 99}, "shares_of_the_lowest_empty_state_percent": {"Pa 5f": 100}}, "ground_state": {"method": "r²SCAN+rVV10", "program": "our DFT code", "energy_above_hull_meV_per_atom": 0, "magnetic_order": "none"}, "notes_on_the_results": {"notes": ["Part of Pa 6d lies far down, among the s bands, which pull its lower mark down to −13.7 eV, and can pull its centre too, which comes out at −4.49 eV, so neither is given as a value.", "The highest energy at which K 3p holds most of the states is −11.49 eV, and the next band begins 8.50 eV above that.", "The remaining notes are on the crystal's structure and ground state.", "The crystal's relaxation moved far from the starting structure.", "The crystal's strongest bonds, judged by their lengths, formed layers before its relaxation, and now form a three-dimensional network."]}, "run_times": {"this_property": ["Our DFT code, r²SCAN+rVV10 single point with density of states (8 atoms, 4×4×4 k-mesh, 9×9×9 k-mesh for the density of states): 39 s on 16 vCPUs (Intel Xeon)."]}}